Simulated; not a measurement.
{"formula": "La3GaO", "space_group": "P4/mmm", "property": "Bader charges", "method": {"name": "r²SCAN, with Bader's analysis of the density", "program": "our DFT code", "known_error": "In our tests on over 100 crystals, our DFT code's and VASP's mean charges of an element differed by 0.01 e in the median, and by about 0.3 e at most, in perchlorates, where our DFT code's match a calculation with all the electrons."}, "notes": ["A Bader charge is not an oxidation state: in a salt it's usually smaller, and in an alloy it also counts how the atoms share the space.", "Our own script averages the atoms' charges, and gives any maximum of the density on a bond between two like atoms of a non-metal or metalloid to those atoms.", "Electrons between the atoms, as in an electride, count as an atom's unless the density has a maximum there."], "structure": {"cell": {"a": 3.815, "c": 8.379}, "sites": [["La", "1a", 0, 0, 0], ["La", "2h", 0.5, 0.5, 0.2901], ["Ga", "1b", 0, 0, 0.5], ["O", "1c", 0.5, 0.5, 0]], "relaxed_in": "r²SCAN", "starting_structure": "a calculated one from the Alexandria database"}, "values": {"mean_charges_e": {"La": 0.93, "Ga": -1.34, "O": -1.44}, "mean_basin_volumes_Å3": {"La": 26.5, "Ga": 29.2, "O": 13.2}}, "ground_state": {"method": "r²SCAN", "program": "our DFT code", "energy_above_hull_meV_per_atom": 103, "magnetic_order": "none"}, "notes_on_the_results": {"notes": ["The remaining notes are on the crystal's structure and ground state.", "Another structure of this formula, one built by analogy with a form of La₃AlO, in space group Pm-3m, lies 96 meV per atom below the crystal."]}, "run_times": {"this_property": ["Our DFT code, r²SCAN single point with Bader charges (5 atoms, 648 k-points): 19 s on 4 vCPUs (Intel Xeon)."]}}